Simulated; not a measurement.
{"formula": "Rh3As2", "space_group": "P2_1/m", "property": "optical response and colour of a metal", "method": {"name": "r²SCAN", "program": "dft", "known_error": "In our tests on 21 metals, its reflectance near 633 nm missed the measured one by 4 percentage points in the median, but by 19 to 28 in copper, TiN and AuAl₂, and in an earlier test by 38 in VN."}, "notes": ["The spectrum is that of independent particles, without local fields or spin–orbit coupling. The free electrons' damping isn't calculated, but taken as 0.1 eV. The transitions between bands are smeared by 0.1 eV, and their lifetimes, which would smooth peaks and dips, are left out.", "A reflectance is a flat surface's at normal incidence, and the colour is that of its mirror reflection in daylight. They and ε are means over polarisations. The film is free-standing and has that mean ε, and the sunlight is AM1.5G. The sphere is far smaller than the wavelength, and a value for a range is a mean over photon energy.", "The lowest plasmon is taken as the first energy at which ε₁ rises through zero with an ε₂ under 2, or under 5 if that zero is sharp. The strongest peak of energy loss can lie far higher. Over 8 eV ε₁ often grazes zero, so the plasmon can be many eV wide, and another zero could have counted. Its energy hasn't been tested against measurement."], "caution": "The crystal's structure or ground state is in some doubt; see the notes after the results.", "structure": {"cell": {"a": 6.034, "b": 3.794, "c": 7.874, "beta": 102.49}, "sites": [["Rh", "2e", 0.0235, 0.25, 0.124], ["Rh", "2e", 0.3564, 0.25, 0.885], ["Rh", "2e", 0.9543, 0.25, 0.6164], ["As", "2e", 0.7298, 0.25, 0.842], ["As", "2e", 0.7674, 0.25, 0.3187]], "relaxed_in": "r²SCAN", "starting_structure": "a calculated one from the Alexandria database"}, "values": {"unscreened_plasma_energy_of_free_electrons_eV": 3.2, "least_unscreened_plasma_energy_over_polarisations_eV": 2.72, "polarisation_of_plasmon_and_onset": "in the direction in which the crystal conducts best", "lowest_plasmon_eV": 20.71, "interband_onset_eV": null, "reflectance_percent": {"450 nm": 52, "550 nm": 52, "633 nm": 53, "650 nm": 52}, "permittivity_at_633_nm": {"ε1": 5.7, "ε2": 23}, "interband_ε2": {"0.5 eV": 32, "0.75 eV": 27, "1 eV": 29, "1.25 eV": 26, "1.5 eV": 24, "2 eV": 23, "3 eV": 15, "5 eV": 6.6}, "colour_CIELAB": {"L*": 78, "a*": 1, "b*": 1, "C*": 1}, "sunlight_absorbed_by_an_opaque_piece_percent": 46, "daylight_through_a_10_nm_film_percent": 21, "width_of_hyperbolic_range_eV": 0.0, "absorption_of_a_small_sphere_in_water_um2_per_um3": {"400 to 700 nm": 13, "700 to 1350 nm": 4.9}, "mean_interband_ε2_from_800_to_2500_nm": 27}, "ground_state": {"method": "r²SCAN", "program": "dft", "energy_above_hull_meV_per_atom": 91, "magnetic_order": "none"}, "notes_on_the_results": {"notes": ["The free electrons' plasma energy is 3.20 eV (3.6 at 29° from a, 3.2 along b and 2.7 at 16° from c). The plasmon is given for light polarised in the direction in which the crystal conducts best. That polarisation's ε₁ first rises through zero at 0.87 eV, but with an ε₂ of 31 that is too damped to count as a plasmon. The lowest zero that is sharp, or has little loss, is the plasmon at 20.71 eV.", "For light polarised in the direction in which the crystal conducts best, the ε₂ of the transitions between bands is already over 1 at 0.3 eV, the lowest energy that is looked at, so no onset is given. A clear window, in which it stays under 1 just above the plasmon, is looked for only where the plasmon lies under 5 eV.", "At 633 nm, depending on the polarisation, the reflectance runs from 48 to 56%, a contrast of 8 points.", "The absorption of a small sphere of it in water has no strong, clear peak between 0.5 and 5 eV, but rises to 74 μm² per μm³ by 5 eV. The sphere's plasmon needs ε₁ near −3.5 and a small ε₂.", "From 3.26 eV to 6.03 eV, ε₁ is negative for one polarisation and positive for another, and that is the widest of several such stretches. But to count as hyperbolic it has to be larger in size than ε₂ in both, and no such range is 0.05 eV wide. Within that stretch it comes nearest at 5.36 eV, where ε is −2.8 + 5.8i along b and 1.4 + 6.9i nearly perpendicular to the bc plane.", "The remaining notes are on the crystal's structure and ground state.", "Another structure of this formula, one from Alexandria in space group P-4m2, lies 38 meV per atom below the crystal."]}, "run_times": {"this_property": ["r²SCAN single point with independent-particle optics (10 atoms, 320 k-points, 165 bands, k·p interpolation between the k-points): 4.3 min on 4 vCPUs (Intel Xeon)."]}}